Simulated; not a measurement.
{"formula": "Ca4MgSe5", "space_group": "R-3m", "property": "band gap under pressure", "method": {"name": "r²SCAN+rVV10, from cells of slightly less and more volume with the shape and atoms relaxed, at 0 K", "program": "dft", "known_error": "In our tests of r²SCAN on nine mostly stiff crystals without moments, the gap's dE/d ln V was on average 1.0 eV from the measured one and its dE/dP 7 meV per GPa, though a soft crystal's error per GPa can be many times that."}, "notes": ["The remaining notes are on the crystal's structure and ground state.", "The gap in r²SCAN+rVV10 is typically 20 to 30% too narrow, by our tests."], "values": {"gap_slope_with_pressure_meV_per_GPa": -42.6, "gap_slope_with_log_volume_eV": 2.4, "least_direct_gap_slope_with_log_volume_eV": 1.13, "hydrostatic_bulk_modulus_GPa": 56.2}, "structure": {"cell": {"a": 4.114, "c": 50.422}, "sites": [["Ca", "6c", 0, 0, 0.2009], ["Ca", "6c", 0, 0, 0.3974], ["Mg", "3a", 0, 0, 0], ["Se", "3b", 0, 0, 0.5], ["Se", "6c", 0, 0, 0.0983], ["Se", "6c", 0, 0, 0.3038]], "relaxed_in": "r²SCAN+rVV10", "starting_structure": "a calculated one from the Alexandria database"}, "ground_state": {"method": "r²SCAN+rVV10", "program": "dft", "energy_above_hull_meV_per_atom": 14, "band_gap_eV": 2.49, "magnetic_order": "none"}, "notes_on_the_results": {"notes": ["With 2% less and more volume (steps of 0.02 in ln V), and the shape and atoms relaxed, the pressure changes by +1.17 and −1.08 GPa, which is a bulk modulus of 56.2 GPa. Each 1% of volume changes a by 0.34% and c by 0.32%.", "The r²SCAN+rVV10 gap changes by −49 meV when squeezed and by +47 meV when stretched, so dE/d ln V is 2.40 eV and dE/dP is −42.6 meV per GPa.", "The least direct gap changes by −22 meV when squeezed and by +23 meV when stretched, so its dE/d ln V is 1.13 eV and its dE/dP is −20.0 meV per GPa."]}, "run_times": {"this_property": ["r²SCAN+rVV10 relaxation in a fixed cell, 5 runs (10 atoms, 196 k-points): from 7 s to 12 s (both of those: 2 steps) on 16 vCPUs (AMD EPYC), summing to 46 s.", "r²SCAN+rVV10 single point with band energies, 3 runs (10 atoms, 49 k-points): from 11 s (bands at 22 k-points) to 17 s (bands at 25 k-points) on 4 vCPUs (AMD EPYC), summing to 43 s.", "Together these used 15 vCPU-minutes."]}}